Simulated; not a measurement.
{"formula": "CdSiN2", "space_group": "I-42d", "property": "band gap", "method": {"name": "HSE06, without phonons or spin–orbit coupling, but for the values that name the coupling", "program": "dft", "known_error": "In our tests on 150 semiconductors to which it gave 1 to 4 eV, HSE06 missed the measured gap by 0.3 eV on average, and was up to about 1 eV too narrow in ionic ones."}, "notes": ["HSE06's band edges were sought on its k-mesh, at points where the ground state's bands lie at or near their edges, and where its own levels pointed to a narrower gap. So a place that symmetry doesn't fix is usually taken from those bands, and is only rough.", "Coordinates of k are in the reciprocal axes of the conventional cell."], "values": {"band_gap_eV": 3.01, "gap_type": "indirect", "valence_top_at": "near k = (0.32, 0, 1)", "conduction_bottom_at": "Γ", "least_direct_gap_eV": 3.59, "least_direct_gap_at": "Γ", "band_gap_with_spin_orbit_eV": 3.01}, "structure": {"cell": {"a": 4.801, "c": 8.165}, "sites": [["Cd", "4a", 0, 0, 0], ["Si", "4b", 0, 0, 0.5], ["N", "8d", 0.3429, 0.25, 0.125]], "relaxed_in": "r²SCAN", "starting_structure": "a calculated one from the Alexandria database"}, "ground_state": {"method": "r²SCAN", "program": "dft", "energy_above_hull_meV_per_atom": 23, "band_gap_eV": 2.18, "magnetic_order": "none"}, "notes_on_the_results": {"notes": ["Spin–orbit coupling doesn't change the gap in r²SCAN on this structure, and so is taken not to change HSE06's.", "The remaining notes are on the crystal's structure and ground state.", "Another structure of this formula, one from the Materials Project in space group Pna2_1, lies 6 meV per atom below the crystal."]}, "run_times": {"this_property": ["HSE06 single point with band energies (8 atoms, 5×5×5 k-mesh, bands at 2 k-points): 18 s on 16 vCPUs (AMD EPYC).", "r²SCAN+SOC single point with band energies (8 atoms, 5×5×5 k-mesh, with a search for the band edges): 16 s on 16 vCPUs (AMD EPYC).", "Together these used 9.1 vCPU-minutes.", "Of these, the runs added for a study of the band edges with spin–orbit coupling used 4.3 vCPU-minutes."]}}